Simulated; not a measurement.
{"formula": "La2GeI2", "space_group": "R-3m", "property": "lattice thermal conductivity", "of": {"temperature_K": 600}, "method": {"name": "the phonons' Boltzmann equation with three-phonon, four-phonon and isotope scattering, and wave-like tunnelling between branches, on forces from r²SCAN+rVV10", "program": "The DFT code, phono3py 4.13 and FourPhonon 1.3, with our own scripts for the force constants", "known_error": "In our tests near 300 K, some in PBEsol, crystals that were too anharmonic for this method or had imaginary modes came out at 0.3 to 4 times the measured value."}, "notes": ["Wavevectors q are in the reciprocal axes of the conventional cell.", "The values leave out spin–orbit coupling."], "caution": "Some of these results are doubtful; see the notes after them.", "structure": {"cell": {"a": 4.47, "c": 32.493}, "sites": [["La", "6c", 0, 0, 0.3851], ["Ge", "3a", 0, 0, 0], ["I", "6c", 0, 0, 0.2183]], "relaxed_in": "r²SCAN+rVV10", "starting_structure": "a measured one from the Crystallography Open Database"}, "values": {"conductivity_W_per_m_K": null}, "ground_state": {"method": "r²SCAN+rVV10", "program": "dft", "energy_above_hull_meV_per_atom": 0, "magnetic_order": "none"}, "notes_on_the_results": {"notes": ["The conductivity isn't settled, since in displacements as large as thermal motion's at 600 K the cubic forces are 30.2% of the harmonic ones, and we trust force constants of the lattice at rest only up to 30%. Its phonons' widths are on average 2.8% of their frequencies. The fitted force constants give no imaginary phonon.", "The solution itself came to 1.57 W/(m K), as a mean over directions. That and the figures below may be far off, and count as no values. In our tests, crystals that were too anharmonic mostly came out at 0.4 to 0.9 times their measured conductivities, but CuI at 4 times. The force constants were fitted to the forces in 114 randomly displaced supercells, with Born charges found by perturbation theory with r²SCAN.", "By direction, the solution came to 2.16 W/(m K) in the plane of a and b, and 0.40 along c. Across weak bonds the value is the least sure: in three layered crystals, other random supercells moved it by 11 to 24%, and the ratio of the best direction to the worst by up to 37%.", "The heat capacity is 1.10 MJ/(m³ K). In displacements as large as classical thermal motion's, the cubic forces are 30% of the harmonic ones. The strongest bonds set that figure, which says little of a loosely held atom. Over all the modes, most of which carry little heat, the phonons' widths are on average 2.8% of their frequencies. Four-phonon collisions make 17% of the scattering of those that carry the heat.", "Half of the heat is carried by phonons below 35 cm⁻¹, and nine tenths below 111, in a spectrum that reaches 194. Half is carried by free paths of over 17 nm, in modes that hold 2.7% of the heat capacity. Half is carried by phonons that are faster than 1.6 km/s, and half by those that live longer than 9.1 ps. These medians follow whichever modes still carry the heat, so more scattering can raise them. Those figures are of the mean over directions. In the worst one, half of the heat is carried by modes that hold 0.22% of the heat capacity, and the carriers' velocities have a median component that way of 0.92 km/s, and their lifetimes a median of 29 ps. In the best, those are 2.0%, 1.3 km/s and 8.8 ps.", "By frequency, in steps of 20 cm⁻¹ from zero, the shares of the heat are 26, 28, 24, 7, 3, 5 and 3%, with 5% above 140. By branch, counted from the lowest at each wavevector, the first 6 carry 26, 25, 27, 3, 2 and 2%, and the other 9 together 15%.", "These are the 8 modes with the largest shares of the heat on this mesh of 2,601 wavevectors, each with its number of equivalent wavevectors, its frequency, speed and lifetime, and their joint share: branch 3 at q = (1/17, 0, 0), ×6, 17 cm⁻¹, 3.4 km/s, 39 ps, 3.2%; branch 3 at q = (1/17, 0, 1/3), ×6, 17 cm⁻¹, 3.1 km/s, 55 ps, 3.0%; branch 2 at q = (0, 1/17, 1/3), ×6, 10 cm⁻¹, 1.8 km/s, 94 ps, 1.8%; branch 3 at q = (0, 1/17, 1/3), ×6, 19 cm⁻¹, 3.2 km/s, 27 ps, 1.6%; branch 2 at q = (1/17, 0, 0), ×6, 10 cm⁻¹, 2.1 km/s, 46 ps, 1.4%; branch 3 at q = (1/17, 1/17, 1/3), ×12, 30 cm⁻¹, 3.0 km/s, 14 ps, 1.1%; branch 1 at q = (0, 1/17, 1/3), ×6, 9 cm⁻¹, 1.4 km/s, 79 ps, 0.9%; branch 3 at q = (0, 0, 1/3), ×2, 8 cm⁻¹, 2.3 km/s, 110 ps, 0.9%. The modes nearest Γ also stand for the longer waves that the mesh misses, so their shares, and those of the lowest frequencies, depend on the mesh. The four-phonon rates are sampled at random, so the lifetime and share of a mode that is scattered mostly that way can be far off.", "It would be 25% higher without four-phonon scattering, the same with one isotope of each element, and 4% lower by relaxation times, which treat every collision as resisting the flow. Tunnelling between modes gives 6% of it, or 0.09 W/(m K), which is left out of the shares of the heat above. Our own correction for the longest sound waves, which phono3py's mesh samples poorly, gives 6% of the conductivity. In grains of 100 nm, whose walls scatter every phonon, it is 1.25 W/(m K), or 80% as much. That includes 0.09 W/(m K) of tunnelling, which was calculated again with the walls' scattering added to the modes' widths. Of the heat in those grains, tunnelling aside, half is carried below 42 cm⁻¹ and nine tenths below 118, and the lowest three branches carry 72%. With tunnelling, the conductivity within such a grain is 1.73 W/(m K) along a, 1.73 along b and 0.29 along c. Tunnelling isn't calculated again for the mean values without four-phonon scattering and with one isotope of each element, but is held at 0.09 W/(m K).", "By the fitted force constants, the lowest optical mode at Γ is 54 cm⁻¹, moving the atoms mostly perpendicular to c, with 81% of its kinetic energy on I and 19% on La; and the lowest mode of the waves that double the cell, at q = (0, 0, 3/2), is 14 cm⁻¹, moving the atoms mostly perpendicular to c, with 49% of its kinetic energy on La, 39% on I and 13% on Ge. Under 40 cm⁻¹ the fit can be off by tens of cm⁻¹, and can hide a weak instability. A mode can be low because its atoms are heavy, so these shares needn't show which atom is held most loosely.", "A separate calculation of its harmonic spectrum, by frozen waves, found no imaginary mode at its own wavevectors.", "The remaining notes are on the crystal's structure and ground state.", "At its size, the gap in r²SCAN+rVV10 is typically 20 to 40% too narrow, by our tests, and can be under half the real one."]}, "run_times": {"this_property": ["Drawing of randomly displaced supercells: 1 s on 4 vCPUs (AMD EPYC).", "r²SCAN+rVV10 single point, 82 runs: from 9 s (25 atoms, 8 k-points) to 18 s (30 atoms, 12 k-points) on 16 vCPUs (AMD EPYC), summing to 19 min.", "r²SCAN+rVV10 single point, 36 runs (20 atoms): from 19 s (2×2×2 k-mesh) to 37 s (12 k-points) on 4 vCPUs (AMD EPYC), summing to 17 min.", "r²SCAN DFPT permittivity and Born charges with their ground state (5 atoms, 338 k-points, further k-points of its own for the field's response): 34 s on 16 vCPUs (AMD EPYC).", "phono3py and FourPhonon, phonon Boltzmann transport with three-phonon scattering and randomly sampled four-phonon processes, after a fit of force constants to given forces (5 atoms, 2,601 three-phonon q-points): 4.8 min on 16 vCPUs (AMD EPYC).", "Together these used 7.6 vCPU-hours."]}}